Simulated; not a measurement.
{"formula": "Rb2Gd4Ag4S9", "space_group": "C2/m", "property": "relaxed structure and formation energy", "method": {"name": "r²SCAN", "program": "dft", "known_error": "On compounds other than oxides and halides in our tests, it missed measured formation enthalpies by 0.06 eV per atom and volumes by 1.6% on average. Its competing phases and elements may have used any of our builds. Put on one zero, their energies agreed within 0.13 meV per atom in nine of ten, but about one magnetic run in fifty ended in another state."}, "notes": ["A learned potential took the relaxation's first steps, and DFT finished it. No distortion of lower symmetry was looked for, except any that an order of spins or orbitals brings, so the crystal may be unstable against one.", "The hull is built from a list of measured and predicted phases of these elements, in the same method. Most of those were relaxed by a learned potential and then loosely by DFT, which in a few left the potential's cell as it was.", "In our tests the cohesive energies of 22 transition metals missed by 0.4 eV per atom on average, and a compound carries its elements' errors in proportion.", "A label such as Ag1 counts that element's sites, in the structure's order.", "Our list of phases has no other structure of this formula, so none was compared.", "The gap in r²SCAN is typically 20 to 30% too narrow, by our tests.", "r²SCAN can choose the wrong magnetic order, or give one to a crystal that really has none."], "values": {"formation_energy_eV_per_atom": -1.565, "energy_above_hull_meV_per_atom": 10, "cohesive_energy_eV_per_atom": 4.49, "band_gap_eV": 1.74, "gap_is_direct": false, "least_direct_gap_eV": 1.88, "density_g_per_cm3": 5.45, "volume_Å3_per_atom": 24.38, "magnetic_order": "antiferromagnetic", "kind_of_order_is_decided_in_this_method": true, "net_moment_μB_per_formula_unit": 0.0, "dimensions_of_bonding": 3, "is_polar": false, "nearest_neighbours_Å": {"Ag–S": 2.51, "Gd–S": 2.77, "Rb–S": 3.3}, "neighbours": {"Rb": "8 S at 3.30 to 3.94 Å and 2 Ag at 3.82 Å [1 more S at 4.65 Å]", "Ag1": "4 S (1 at 2.51, 2 at 2.52 and 1 at 2.55 Å) and 4 Gd (2 at 3.36 and 2 at 3.40 Å) [AgS₄ tetrahedron, angles 107 to 118°]", "Ag2": "4 S (1 at 2.51, 2 at 2.53 and 1 at 2.76 Å), 1 Ag at 2.83 Å and 1 Gd at 3.35 Å [AgS₄ tetrahedron, angles 101 to 115°]", "Gd1": "6 S (2 at 2.77, 3 at 2.80 and 1 at 2.82 Å) and 3 Ag (1 at 3.35 and 2 at 3.36 Å) [GdS₆ octahedron, angles 82 to 97°]", "Gd2": "6 S at 2.78 to 2.93 Å and 2 Ag at 3.40 Å [GdS₆ octahedron, angles 78 to 98°]", "S1": "4 Gd at 2.93 Å and 2 Rb at 3.94 Å", "S2": "2 Ag at 2.53 Å (110° apart), 3 Gd (2 at 2.80 and 1 at 2.82 Å) and 1 Rb at 3.46 Å", "S3": "1 Ag at 2.51 Å, 3 Gd (2 at 2.80 and 1 at 2.81 Å) and 2 Rb at 3.46 Å", "S4": "2 Ag at 2.52 Å (110° apart), 2 Gd at 2.78 and 2.80 Å and 2 Rb at 3.30 Å", "S5": "3 Ag (1 at 2.51, 1 at 2.55 and 1 at 2.76 Å), 2 Gd at 2.77 Å and 2 Rb at 3.64 Å"}, "lowest_mixture_of_other_formulas": [{"formula": "RbGd2Ag3S5", "space_group": "Cmcm", "share_of_atoms": 0.772, "formation_energy_eV_per_atom": -1.387, "structure_is_by_analogy": true}, {"formula": "RbGdS2", "space_group": "R-3m", "share_of_atoms": 0.14, "formation_energy_eV_per_atom": -2.12, "structure_is_from": "the Materials Project"}, {"formula": "Gd2S3", "space_group": "Pnma", "share_of_atoms": 0.088, "formation_energy_eV_per_atom": -2.356, "structure_is_from": "the Materials Project"}], "energy_above_that_mixture_meV_per_atom": 10}, "structure": {"cell": {"a": 14.434, "b": 4.137, "c": 16.456, "beta": 109.44}, "sites": [["Rb", "4i", 0.033, 0, 0.772], ["Ag", "4i", 0.2443, 0, 0.2266], ["Ag", "4i", 0.4359, 0, 0.5488], ["Gd", "4i", 0.2347, 0, 0.6076], ["Gd", "4i", 0.3483, 0, 0.9457], ["S", "2a", 0, 0, 0], ["S", "4i", 0.1522, 0, 0.4264], ["S", "4i", 0.2898, 0, 0.0923], ["S", "4i", 0.3578, 0, 0.7798], ["S", "4i", 0.3826, 0, 0.3714]], "relaxed_in": "r²SCAN", "before_relaxation": {"source": "a guess, made by putting other elements into another crystal's structure, and relaxing or resizing it with learned potentials", "space_group": "C2/m", "cell": {"a": 14.458, "b": 4.134, "c": 16.489, "beta": 109.55}, "sites": [["Rb", "4i", 0.0326, 0, 0.7697], ["Ag", "4i", 0.2449, 0, 0.2274], ["Ag", "4i", 0.4355, 0, 0.5485], ["Gd", "4i", 0.2357, 0, 0.6075], ["Gd", "4i", 0.3482, 0, 0.946], ["S", "2a", 0, 0, 0], ["S", "4i", 0.1517, 0, 0.4264], ["S", "4i", 0.2895, 0, 0.0924], ["S", "4i", 0.3576, 0, 0.7804], ["S", "4i", 0.3823, 0, 0.3731]]}}, "notes_on_the_results": {"notes": ["Through its 4 S, Ag1 shares edges with 4 Gd, and corners with 4 Ag (Ag–S–Ag 110 to 148°) and 1 Gd. Through its 4 S, Ag2 shares edges with 1 Ag and 3 Gd, and corners with 4 Ag (Ag–S–Ag 110 to 148°) and 4 Gd. Through its 6 S, Gd1 shares edges with 5 Ag and 4 Gd, and corners with 4 Ag and 1 Gd (Gd–S–Gd 141°). Through its 6 S, Gd2 shares edges with 2 Ag and 5 Gd, and corners with 1 Ag and 3 Gd (Gd–S–Gd 141 to 180°). That count leaves out Rb.", "The formation energy is relative to bcc Rb, fcc Ag, ferromagnetic hcp Gd and orthorhombic S₈.", "The relaxed crystal is itself among the listed phases, one built by analogy with a form of Rb₂Gd₄Cu₄S₉.", "The band gap is indirect, from Γ to the zone-boundary point k = (1, 0, 0). The least direct gap lies at Γ. Here k is in the reciprocal axes of the conventional cell."]}, "run_times": {"relaxation_and_ground_state": ["The learned potential PET-OMat, first guess at the structure, which DFT may not use (19 atoms): 10 s on 4 vCPUs (AMD EPYC).", "r²SCAN single point, 32 runs (spin-polarised): from 11 s (19 atoms, 36 k-points, light settings) to 1.8 min (19 atoms, 108 k-points) on 16 vCPUs (Intel Xeon), summing to 16 min.", "r²SCAN relaxation (19 atoms, 36 k-points, spin-polarised, 5 steps): 37 s on 16 vCPUs (Intel Xeon).", "r²SCAN single point with band energies, 2 runs (19 atoms, 108 k-points, spin-polarised): 76 s (bands at 10 k-points) and 1.9 min (bands at 50 k-points) on 16 vCPUs (Intel Xeon).", "Together these used 5.2 vCPU-hours."]}}